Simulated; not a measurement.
{"formula": "Cu2MgSnTe4", "space_group": "I-4", "property": "electric field gradients and quadrupole couplings", "method": {"name": "r²SCAN+rVV10", "program": "dft", "known_error": "In our tests on 74 crystals, 83 quadrupole couplings of various elements lay typically 10% from the measured ones, and within 25% four times in five, though small ones can be far off."}, "notes": ["The gradients are for atoms at rest. Vzz is the tensor's principal value of largest size. A coupling is the size of eQVzz/h, for the isotope's tabulated quadrupole moment Q (Stone, IAEA, INDC(NDS)-0833, 2021). A site's number counts its element's sites in the structure's order.", "Spin–orbit coupling is left out, which can move the gradients at and beside Sn and Te. In our tests it moved some heavy elements' by next to nothing, and Bi's in Bi₂Se₃ by over half.", "The remaining notes are on the crystal's structure and ground state.", "The ground state's two gaps alone don't show whether spin–orbit coupling has inverted the bands.", "r²SCAN+rVV10 puts Cu's and Ag's filled d levels too high, so such a compound's gap is typically 0.6 to 1.1 eV too narrow, and can close.", "With spin–orbit coupling a gap in r²SCAN+rVV10 is usually too narrow, unless the bands are inverted, so it needn't be nearer the real one than the gap without."], "values": {"sites": {"Cu1": {"Vzz_1e21_V_per_m2": -1.0, "asymmetry": 0.0, "Vzz_axis": "along c", "isotope": "63Cu", "quadrupole_coupling_size_MHz": 5.32, "highest_NQR_line_MHz": 2.66}, "Cu2": {"Vzz_1e21_V_per_m2": 1.11, "asymmetry": 0.0, "Vzz_axis": "along c", "isotope": "63Cu", "quadrupole_coupling_size_MHz": 5.88, "highest_NQR_line_MHz": 2.94}, "Mg": {"Vzz_1e21_V_per_m2": 0.103, "asymmetry": 0.0, "isotope": "25Mg", "quadrupole_coupling_size_MHz": 0.493, "highest_NQR_line_MHz": 0.148}, "Sn": {"Vzz_1e21_V_per_m2": 0.28, "asymmetry": 0.0}, "Te": {"Vzz_1e21_V_per_m2": 43.4, "asymmetry": 0.13}}}, "structure": {"cell": {"a": 6.178, "c": 12.358}, "sites": [["Cu", "2a", 0, 0, 0], ["Cu", "2c", 0, 0.5, 0.25], ["Mg", "2b", 0, 0, 0.5], ["Sn", "2d", 0, 0.5, 0.75], ["Te", "8g", 0.2196, 0.2509, 0.1233]], "relaxed_in": "r²SCAN+rVV10", "starting_structure": "a calculated one from the Open Quantum Materials Database"}, "ground_state": {"method": "r²SCAN+rVV10", "program": "dft", "energy_above_hull_meV_per_atom": 30, "magnetic_order": "none"}, "notes_on_the_results": {"notes": ["By Löwdin's projections, Cu1's d orbitals hold 9.83 electrons, and dxy + dx²−y² − (dxz + dyz)/2 − dz² is −0.01, with z along the axis of Vzz; Cu2's d orbitals hold 9.83 electrons, and dxy + dx²−y² − (dxz + dyz)/2 − dz² is +0.03, with z along the axis of Vzz. These counts move charge from anions to cations, so they compare only between sites with like neighbours, and to about 0.03 electron. A positive imbalance makes Vzz more positive, but uneven p orbitals, which aren't counted, often outweigh it."]}, "run_times": {"this_property": ["r²SCAN+rVV10 single point with electric field gradients (8 atoms, 144 k-points): 34 s on 4 vCPUs (AMD EPYC).", "r²SCAN+rVV10 single point (8 atoms, 144 k-points): 33 s on 4 vCPUs (AMD EPYC).", "Together these used 4.5 vCPU-minutes."]}}